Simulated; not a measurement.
{"formula": "Ba3CaSn2O9", "space_group": "P-3m1", "property": "orbital make-up of the electronic states", "method": {"name": "r²SCAN, with Löwdin's projections of the states", "program": "our DFT code", "known_error": "In our tests on 61 crystals, our DFT code and VASP agreed within 0.05 eV on a centre and 1 point on a share nine times in ten, but another choice of orbitals often changes a share by 10 to 60% of itself, and typically moves a centre by 0.1 eV, or by 0.3 for an early metal's d and 0.7 for a metal's p."}, "notes": ["Our DFT code projects the states on free atoms' orbitals, made orthogonal by Löwdin's method, and our own script averages over energy, so counts and shares are approximate.", "A shell's centre is the mean energy of the middle 80% of its filled states, over all its element's atoms, and its marks are the means around their 10% and 90% points. Its count includes its share of the bonds, so a formally empty shell has one too.", "What a shell has below the lowest energy that is counted, as in the 2s bands of N, O and F, is left out, so its count can be short.", "Energies are from the Fermi level, and states are counted down to −12 eV, or −17 for Ba 5p and Sn 5s. A shell may have gaps between its marks, so its centre is a mean and needn't be a level. Weight in a distant band can pull a mark far out, and the centre too.", "Densities of states are of both spins, and are converged to about 5%, except beside narrow peaks and in dips. Those at the Fermi level are averaged over about 0.1 eV, so beside a steep edge they take in its tail.", "The rest of the states lies in shells that aren't named, such as most elements' outer s, or in no orbital, as between the atoms. Most metals' empty p shells aren't projected on, so their neighbours' counts and shares take in part of that weight.", "The empty d shells of Ba and Ca are projected on for the shares, and not for the counts.", "The d shells of Ba and Ca are wide enough to take in part of the neighbours' states, so their weight at the Fermi level can be too high.", "These states are calculated without spin–orbit coupling, which would split Ba 5p and Sn 5p.", "The remaining notes are on the crystal's structure and ground state.", "r²SCAN can give a metal moments that are too large, or that the real one lacks, and can choose the wrong order."], "caution": "The crystal's structure or ground state is in some doubt; see the notes after the results.", "structure": {"cell": {"a": 5.927, "c": 7.493}, "sites": [["Ba", "1a", 0, 0, 0], ["Ba", "2d", "1/3", "2/3", 0.3359], ["Ca", "1b", 0, 0, 0.5], ["Sn", "2d", "1/3", "2/3", 0.8449], ["O", "3e", 0.5, 0, 0], ["O", "6i", 0.1749, 0.8251, 0.6812]], "relaxed_in": "r²SCAN", "starting_structure": "a calculated one from the Alexandria database"}, "values": {"filled_shells": {"Ba 5p": {"electrons_per_atom": 5.9, "centre_eV": -10.67, "lower_mark_eV": -10.9, "upper_mark_eV": -10.3}, "Sn 5s": {"electrons_per_atom": 0.6, "centre_eV": -6.1, "lower_mark_eV": -8.1, "upper_mark_eV": -4.4}, "Sn 5p": {"electrons_per_atom": 0.9, "centre_eV": -3.42, "lower_mark_eV": -5.8, "upper_mark_eV": -1.9}, "O 2p": {"electrons_per_atom": 5.1, "centre_eV": -1.59, "lower_mark_eV": -4.1, "upper_mark_eV": -0.5}}, "states_at_the_fermi_level_per_eV_per_atom": 0.44, "mean_states_per_eV_per_atom_in_ranges_from_the_fermi_level": {"−1.5 to 0 eV": 1.15, "−0.3 to 0 eV": 0.44, "0 to 0.3 eV": 0.43, "0 to 1.5 eV": 0.089}, "shares_at_the_fermi_level_percent": {"O 2p": 95, "Ba 5d": 2, "the rest": 2}, "states_at_the_fermi_level_per_eV_per_atom_of_its_element": {"Ba 5d": 0.049, "Ca 3d": 0.033, "Sn 5s": 0.0, "Sn 5p": 0.007, "O 2p": 0.7}}, "ground_state": {"method": "r²SCAN", "program": "our DFT code", "energy_above_hull_meV_per_atom": 115, "magnetic_order": "ferromagnetic", "kind_of_order_is_decided_in_this_method": false}, "notes_on_the_results": {"notes": ["Within 1.5 eV of the Fermi level the density of states, per eV and atom and averaged over about 0.1 eV, is highest (1.52) at −0.70 eV. It stays above half of that from −2.12 to −0.38 eV, which reaches beyond those 1.5 eV. Within 1.5 eV of the Fermi level it is lowest (0.000) at the upper end of that range.", "The remaining notes are on the crystal's structure and ground state.", "The magnetic order is undecided, since the lowest states are too close to rank with confidence.", "The ground state's Fermi level lies about 0.3 eV below a gap of about 3.3 eV, with 2 holes between them for every 15 atoms. The crystal's carriers and moments are those of holes in its anions' p bands. A functional without exact exchange spreads such holes too far, and so can a hybrid on the same symmetric structure. A real crystal would probably trap them, on single anions or in bonds between two, and not be a magnetic metal."]}, "run_times": {"this_property": ["Our DFT code, r²SCAN single point with density of states, 2 runs (15 atoms, 245 k-points, 1,521-point k-mesh for the density of states, spin-polarised): 50 to 54 s each on 16 vCPUs (AMD EPYC).", "Of these, the runs added for the analysis of the shells (methods run: r²SCAN) used 14 vCPU-minutes.", "Of these, the runs added for the analysis of the Fermi level (methods run: r²SCAN) used 13 vCPU-minutes.", "A calculation may also rest on runs that weren't added for it."]}}